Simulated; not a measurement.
{"formula": "MgZn7O8", "space_group": "P3m1", "property": "point defect", "of": {"defect": "interstitial Mg"}, "method": {"name": "HSE06 supercell at one k-point, with the atoms held where r²SCAN left them after a search in PBEsol, and corrected for its size", "program": "VASP 6.6.1, with our DFT code for the band gap and the permittivities, and pydefect 0.10.1 for the correction", "known_error": "This sort of defect wasn't checked systematically, but donors' levels deeper than 0.1 eV were 0.3 eV from measured ones on average, and anion vacancies' 0.5 eV."}, "notes": ["Charges from +2 to 0 were calculated, in a supercell of 96 atoms whose images lie 10.4 Å apart. There, at one mean-value k-point, away from Γ, VASP relaxed six defect structures with PBEsol, and then, with r²SCAN, the best at each charge that the defect held. A relaxation stops, often at its first step in the second functional, once it is predicted to gain under 4 meV more in the first or 8 meV in the second, and that gain is counted. One that runs out of steps may have up to 50 meV left. The size correction (after Kumagai and Oba) uses a static permittivity of 8.2 to 9.1 by axis.", "Only its likeliest places were calculated, so a lower one may have been missed. Only the nearest neighbours are listed, so longer bonds may be left out.", "The remaining notes are on the crystal's structure and ground state.", "The gap of an oxide of Zn, Cd, In or tetravalent Sn in r²SCAN is often half the real one."], "caution": "Some of these results are doubtful; see the notes after them.", "structure": {"cell": {"a": 6.478, "c": 5.199}, "sites": [["Mg", "1a", 0, 0, 0], ["Zn", "1b", "1/3", "2/3", 0.4987], ["Zn", "3d", 0.5007, 0.4993, 0.998], ["Zn", "3d", 0.8332, 0.1668, 0.5005], ["O", "1a", 0, 0, 0.3792], ["O", "1b", "1/3", "2/3", 0.8799], ["O", "3d", 0.5001, 0.4999, 0.3796], ["O", "3d", 0.8342, 0.1658, 0.8809]], "relaxed_in": "r²SCAN", "starting_structure": "a calculated one from the Materials Project"}, "values": {"host_band_gap_eV": 2.82, "stable_charges": [2, 1, 0], "further_charges_may_be_stable": true, "transition_levels": [{"charges": "+2/+1", "above_valence_band_eV": 2.64, "below_conduction_band_eV": 0.18, "kind": "shallow donor"}, {"charges": "+1/0", "above_valence_band_eV": 2.77, "below_conduction_band_eV": 0.04, "kind": "shallow donor"}]}, "ground_state": {"method": "r²SCAN", "program": "our DFT code", "energy_above_hull_meV_per_atom": 12, "magnetic_order": "none"}, "notes_on_the_results": {"notes": ["VASP then ran HSE06 on two of the defect's structures and on the perfect cell, with the atoms held. Those are the states that were stable in r²SCAN or might become so, and the hybrid hasn't tested any other charge. The valence-band top is the perfect cell's highest level, moved by r²SCAN's step from its k-point to the true top, and the gap of 2.8 eV is HSE06's by our DFT code.", "As the Fermi level rises through the gap, the defect's charge goes from +2 to +1, then 0. (+2/+1) is shallow: no deeper state of its electron was found, and a hydrogen-like model with a calculated band mass of 0.23 free-electron masses binds it by roughly 0.18 eV. (+1/0) is shallow: no deeper state of its electron was found, and a hydrogen-like model with a calculated band mass of 0.23 free-electron masses binds it by roughly 0.044 eV. No negative state was found to be stable in the gap.", "Counting from the valence-band top, the study from r²SCAN's energies, in the same gap, has (+2/+1) shallow, about 0.18 eV from the conduction-band bottom by a hydrogen-like model; (+1/0) shallow, about 0.044 eV from the conduction-band bottom by a hydrogen-like model.", "At a charge of +2, it has 6 O at 2.03 to 2.21 Å and 3 Zn at 2.44 Å.", "In HSE06 some of the charge is in a band at a charge of +1, so that state is left out.", "No run was made at a negative charge, since the search stops where PBEsol shows no level of the defect's own for more electrons, so such a state isn't ruled out.", "These further numbers aren't settled. A state at a charge of +1 isn't counted, since some of the charge is in a band. If it is counted, then by HSE06's own states, at +2 and +1, (+2/+1) lies 0.14 eV below the conduction-band bottom. The energy of so spread an electron depends on the cell. At its one k-point, the perfect crystal's lowest empty level lies 0.69 eV above the conduction-band bottom, and the electron gains up to 0.12 eV by exchange with itself.", "A shallow level's depth isn't the hybrid's own, since the model takes its mass and permittivity from the study in r²SCAN. HSE06 often makes so wide a gap too narrow, by a few tenths of an eV or, in the widest, by over 2 eV, so levels may lie further from one edge or both than is given, and one just inside the true gap may be missed."]}, "run_times": {"this_property": ["Our DFT code, r²SCAN single point (16 atoms, 60 k-points): 10 s on 4 vCPUs (Intel Xeon 6975P-C).", "Our DFT code, HSE06 single point (16 atoms, 60 k-points): 25 s on 16 vCPUs (AMD EPYC).", "Our DFT code, r²SCAN single point with band energies (16 atoms, 150 k-points, bands at 4 k-points): 10 s on 4 vCPUs (AMD EPYC).", "Our DFT code, r²SCAN DFPT Γ-point phonons, permittivity and Born charges with their ground state (16 atoms, 150 k-points, further k-points of its own for the field's response): 1.8 min on 16 vCPUs (Intel Xeon).", "pydefect, finite-size charge corrections, 7 runs: 2 to 4 s each on 4 vCPUs, summing to 21 s.", "Its runs, timed or not, include those on the perfect crystal, and the semilocal search for the defect's structures."]}}